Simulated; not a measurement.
{"formula": "BaIrBi3", "space_group": "Pmn2_1", "property": "Bader charges", "method": {"name": "r²SCAN+rVV10, with Bader's analysis of the density", "program": "our DFT code", "known_error": "In our tests on over 100 crystals, our DFT code's and VASP's mean charges of an element differed by 0.01 e in the median, and by about 0.3 e at most, in perchlorates, where our DFT code's match a calculation with all the electrons."}, "notes": ["Sites are numbered by element in the order of the structure's list, and are given only where an element's atoms differ by 0.05 e or more.", "A Bader charge is not an oxidation state: in a salt it's usually smaller, and in an alloy it also counts how the atoms share the space.", "Our own script averages the atoms' charges, and gives any maximum of the density on a bond between two like atoms of a non-metal or metalloid to those atoms.", "Electrons between the atoms, as in an electride, count as an atom's unless the density has a maximum there.", "The values leave out spin–orbit coupling."], "values": {"mean_charges_e": {"Ba": 1.25, "Ir": -0.99, "Bi": -0.09}, "charges_of_unlike_sites_e": {"Bi1": -0.3, "Bi2": 0.02}, "mean_basin_volumes_Å3": {"Ba": 27.2, "Ir": 26.1, "Bi": 32.2}}, "structure": {"cell": {"a": 7.054, "b": 6.521, "c": 6.513}, "sites": [["Ba", "2a", 0, 0.1473, 0], ["Ir", "2a", 0, 0.5982, 0.2602], ["Bi", "2a", 0, 0.8823, 0.5503], ["Bi", "4b", 0.2457, 0.3334, 0.4541]], "relaxed_in": "r²SCAN+rVV10", "starting_structure": "a calculated one from the Alexandria database"}, "ground_state": {"method": "r²SCAN+rVV10", "program": "our DFT code", "energy_above_hull_meV_per_atom": 108, "magnetic_order": "none"}, "run_times": {"this_property": ["Our DFT code, r²SCAN+rVV10 single point with Bader charges (10 atoms, 300 k-points): 29 s on 16 vCPUs (Intel Xeon)."]}}